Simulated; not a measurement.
{"formula": "Ca2Au2In", "space_group": "Immm", "property": "plasma frequency and Fermi velocity", "method": {"name": "r²SCAN", "program": "The DFT code and BoltzTraP2 26.3.1", "known_error": "In our tests on 28 metals, its plasma frequencies missed the measured ones by 13% in the median and were mostly too high, most of all in the magnets Fe and FeSn, at 1.7 and 2.6 times the measured."}, "notes": ["BoltzTraP2 interpolated the bands from 698 irreducible k-points. The sums over the Fermi surface are at 300 K, without spin–orbit coupling. The plasma frequency is Drude's, unscreened. All electrons are taken to have one mean free path λ, which isn't calculated. Correlations that make electrons heavier are left out."], "values": {"plasma_frequency_eV": 4.74, "rms_fermi_velocity_1e5_m_per_s": 6.59, "resistivity_times_mean_free_path_1e-16_ohm_m2": 16.4, "lowest_plasma_frequency_eV": 3.58, "highest_plasma_frequency_eV": 5.55, "resistivity_times_mean_free_path_along_best_axis_1e-16_ohm_m2": 12.7, "resistivity_times_mean_free_path_along_worst_axis_1e-16_ohm_m2": 20.7}, "structure": {"cell": {"a": 4.428, "b": 6.338, "c": 8.778}, "sites": [["Ca", "4i", 0, 0, 0.2963], ["Au", "4g", 0, 0.2818, 0], ["In", "2b", 0, 0.5, 0.5]], "relaxed_in": "r²SCAN", "starting_structure": "a calculated one from the Alexandria database"}, "ground_state": {"method": "r²SCAN", "program": "dft", "energy_above_hull_meV_per_atom": 39, "magnetic_order": "none"}, "notes_on_the_results": {"notes": ["The plasma frequency is 5.55 eV along a, 4.87 along b and 3.58 along c, with a root mean square of 4.74. On their own k-mesh, these sums have 0.49 states per eV and atom at the Fermi level.", "The resistivity times λ is 12.7 × 10⁻¹⁶ Ω m² along a, 17.9 along b and 20.7 along c, with a harmonic mean of 16.4.", "The remaining notes are on the crystal's structure and ground state.", "Another structure of this formula, one from Alexandria in space group P4/mbm, lies 7 meV per atom below the crystal."]}, "run_times": {"this_property": ["r²SCAN single point with band energies, 4 runs (5 atoms, 360 k-points): from 18 s (bands at 106 k-points) to 32 s (bands at 320 k-points) on 4 vCPUs (AMD EPYC), summing to 1.7 min.", "r²SCAN single point with band energies (5 atoms, 360 k-points, bands at 698 k-points): 11 s on 16 vCPUs (AMD EPYC).", "BoltzTraP2, band interpolation and Boltzmann transport, 3 runs (5 atoms): from 9 s (3 bands, 106 irreducible k-points) to 11 s (4 bands, 698 irreducible k-points) on 4 vCPUs (AMD EPYC), summing to 30 s.", "Together these used 12 vCPU-minutes."]}}